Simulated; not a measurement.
{"formula": "Cs3PaS8", "space_group": "I-42m", "property": "refractive index and optical absorption", "method": {"name": "r²SCAN+rVV10 by independent particles, moved to HSE06's gap, without excitons, local fields, phonons or spin–orbit coupling", "program": "dft", "known_error": "In our tests on 54 crystals with direct gaps over 1.2 eV, it missed the refractive index measured below the gap by 3% on average, while Abbe numbers were about a quarter too high, and absorption near the edge was often only half the measured."}, "notes": ["The onsets share the error of HSE06's gap. In our three tests on gaps that end in an empty f level, HSE06 without spin–orbit coupling lay 0 to 1.1 eV above the measured optical gap.", "Coordinates of k are in the reciprocal axes of the conventional cell.", "The remaining notes are on the crystal's structure and ground state.", "Few compounds of Pa have been made, so a missing competing phase is likelier than usual.", "The gap in r²SCAN+rVV10 is typically 20 to 30% too narrow, by our tests.", "With spin–orbit coupling a gap in r²SCAN+rVV10 is usually too narrow, so it needn't be nearer the real one than the gap without."], "caution": "Some of these results are doubtful; see the notes after them.", "values": {"refractive_index_at_long_wavelengths": 2.1, "electronic_permittivity": 4.4, "refractive_index_at_589_nm": 2.23, "refractive_index_at_589_nm_by_polarisation": {"across c": 2.18, "along c": 2.32}, "birefringence_at_long_wavelengths": 0.138, "birefringence_at_589_nm": 0.14, "abbe_number": 8.0, "onset_of_direct_absorption_at_1_per_μm_eV": 2.85, "onset_above_band_gap_eV": 0.1, "onset_of_direct_absorption_at_10_per_μm_eV": 2.95, "direct_absorption_at_589_nm_per_μm": 0, "efficiency_of_an_ideal_solar_cell_0.5_μm_thick_by_direct_absorption_percent": 6.2}, "structure": {"cell": {"a": 8.846, "c": 9.708}, "sites": [["Cs", "2a", 0, 0, 0], ["Cs", "4d", 0, 0.5, 0.25], ["Pa", "2b", 0, 0, 0.5], ["S", "8i", 0.1393, 0.1393, 0.2899], ["S", "8i", 0.2171, 0.2171, 0.4802]], "relaxed_in": "r²SCAN+rVV10", "starting_structure": "a guess, made by putting other elements into another crystal's structure, and relaxing or resizing it with learned potentials"}, "ground_state": {"method": "r²SCAN+rVV10", "program": "dft", "energy_above_hull_meV_per_atom": 0, "magnetic_order": "none"}, "notes_on_the_results": {"notes": ["Every transition is moved up by 0.91 eV, which makes the least direct gap 2.82 eV, as in HSE06. The band gap in HSE06 is 2.75 eV, and without phonons nothing is absorbed between the two.", "The transition across r²SCAN+rVV10's least direct gap, at the zone-boundary point k = (0.5, 0.5, 0), is weak: its Kane energy 2|p|²/m is 0.12 eV, as a mean over polarisations (0.18 across c and 0.00 along c). That is summed over the 2 transitions within about 0.03 eV of the lowest. No transition at that point up to 3.0 eV higher has a mean Kane energy of 1 eV.", "The polarisations' onsets lie close together: their spread, from where one reaches 1 per μm to where all do, is 0.04 eV.", "Up to 10 eV, the mean ε₂, smoothed by 0.1 eV, has 7 peaks, of which the lowest in energy and the most prominent are 2.9 at 3.1 eV, 3.0 at 3.9 eV, 6.8 at 7.5 eV and 6.8 at 8.1 eV.", "Sunlight (AM1.5G) offers 3.5 mA/cm² above the band gap of 2.75 eV, of which a film 500 nm thick on a mirror, with no reflection at its front, absorbs 2.8 by direct transitions. With only the radiative loss of a perfect absorber with that gap, a film's efficiency would be 6.2%.", "Local fields, which are strong in a molecule or a molecular ion, would lower the index most along its bonds, and can halve the birefringence. If p, d or f levels of Pa form a band edge, spin–orbit coupling mixes them, which can brighten a weak or forbidden transition, though not one that parity forbids. r²SCAN+rVV10 misplaces the f levels of Pa, so the transitions from or to them are unreliable.", "Spin–orbit coupling, which is left out, narrows the least direct gap by 0.18 eV, and may move the onsets by as much. The Abbe number would be lower, with the edge so near to blue light."]}, "run_times": {"this_property": ["HSE06 single point with band energies (12 atoms, 3×3×3 k-mesh, bands at 5 k-points): 73 s on 16 vCPUs (AMD EPYC).", "r²SCAN+rVV10 single point with independent-particle optics (12 atoms, 75 k-points, 123 bands, k·p interpolation between the k-points): 50 s on 4 vCPUs (Intel Xeon).", "r²SCAN+rVV10 single point with independent-particle optics (12 atoms, 75 k-points, 1 k-point for the optics, 36 empty bands): 42 s on 4 vCPUs (Intel Xeon).", "Together these used 26 vCPU-minutes."]}}